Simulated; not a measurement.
{"formula": "LaCu2Sn", "space_group": "P6_3/mmc", "property": "electric field gradients and quadrupole couplings", "method": {"name": "r²SCAN", "program": "dft", "known_error": "In our tests on 74 crystals, 83 quadrupole couplings of various elements lay typically 10% from the measured ones, and within 25% four times in five, though small ones can be far off."}, "notes": ["The gradients are for atoms at rest. Vzz is the tensor's principal value of largest size. A coupling is the size of eQVzz/h, for the isotope's tabulated quadrupole moment Q (Stone, IAEA, INDC(NDS)-0833, 2021).", "Spin–orbit coupling is left out, which can move the gradients at and beside Sn. In our tests it moved some heavy elements' by next to nothing, and Bi's in Bi₂Se₃ by over half."], "caution": "Some of these results are doubtful; see the notes after them.", "structure": {"cell": {"a": 4.494, "c": 9.525}, "sites": [["La", "2c", "1/3", "2/3", 0.25], ["Cu", "4f", "1/3", "2/3", 0.5823], ["Sn", "2a", 0, 0, 0]], "relaxed_in": "r²SCAN", "starting_structure": "a calculated one from the Alexandria database"}, "values": {"sites": {"La": {"Vzz_1e21_V_per_m2": 2.04, "asymmetry": 0.0, "isotope": "139La", "quadrupole_coupling_size_MHz": 10.2, "highest_NQR_line_MHz": 2.18}, "Cu": {"Vzz_1e21_V_per_m2": 0.82, "asymmetry": 0.0, "Vzz_axis": "along c", "isotope": "63Cu", "quadrupole_coupling_size_MHz": 4.37, "highest_NQR_line_MHz": 2.18}, "Sn": {"Vzz_1e21_V_per_m2": -5.77, "asymmetry": 0.0}}}, "ground_state": {"method": "r²SCAN", "program": "dft", "energy_above_hull_meV_per_atom": 107, "magnetic_order": "none"}, "notes_on_the_results": {"notes": ["By Löwdin's projections, Cu's d orbitals hold 9.73 electrons, and dxy + dx²−y² − (dxz + dyz)/2 − dz² is −0.01, with z along the axis of Vzz. These counts move charge from anions to cations, so they compare only between sites with like neighbours, and to about 0.03 electron. A positive imbalance makes Vzz more positive, but uneven p orbitals, which aren't counted, often outweigh it.", "At La and Sn, a coarser mesh of k-points may change the gradient by up to a quarter, or by 0.04 × 10²¹ V/m² where it is small."]}, "run_times": {"this_property": ["r²SCAN single point with electric field gradients (8 atoms, 2,916 k-points): 17 s on 16 vCPUs (Intel Xeon).", "r²SCAN single point with electric field gradients (8 atoms, 1,372 k-points): 46 s on 4 vCPUs (Intel Xeon).", "r²SCAN single point (8 atoms, 726 k-points): 43 s on 4 vCPUs (Intel Xeon).", "Together these used 10 vCPU-minutes."]}}